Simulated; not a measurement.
{"formula": "Ni14GeSb", "space_group": "P4/mmm", "property": "Mössbauer parameters", "of": {"nucleus": "121Sb"}, "method": {"name": "r²SCAN", "program": "dft", "known_error": "In our tests its isomer shifts missed 16 measured ones by 0.5 mm/s on average, and its quadrupole couplings missed 83 measured ones of various elements, three of them Sb's, by 10% in the median."}, "notes": ["The parameters are for atoms at rest. Velocities are for the γ ray of 37.13 keV. The coupling is eQVzz, for the ground level's tabulated quadrupole moment Q of −543 mb (Stone, IAEA, INDC(NDS)-0833, 2021).", "The hyperfine field rests on the calculated magnetic order, leaves out its orbital and dipolar parts, and isn't given as a value. At Sb in Pd₂MnSb it was 15% too large (Phys. Rev. C 13, OSTI 7362589).", "The isomer shift is against InSb, from the density at the nucleus by a straight line that is fitted to the measured shifts of 16 sites. In our tests that line put InSb itself at +0.47 mm/s, and not at zero. How well it ranks similar crystals hasn't been tested.", "Spin–orbit coupling is left out, which can move the gradients at and beside Sb. In our tests it moved some heavy elements' by next to nothing, and Bi's in Bi₂Se₃ by over half.", "The gradients are those of the magnetic state, whose order, uneven filling of the orbitals or slight distortion can give a site a gradient or an asymmetry that the structure's symmetry forbids.", "The remaining notes are on the crystal's structure and ground state.", "r²SCAN can give a metal moments that are too large, or that the real one lacks, and can choose the wrong order."], "caution": "The crystal's structure or ground state is in some doubt; see the notes after the results.", "structure": {"cell": {"a": 5.045, "c": 7.053}, "sites": [["Ni", "1a", 0, 0, 0], ["Ni", "1c", 0.5, 0.5, 0], ["Ni", "2e", 0, 0.5, 0.5], ["Ni", "2f", 0, 0.5, 0], ["Ni", "8r", 0.2459, 0.2459, 0.2387], ["Ge", "1b", 0, 0, 0.5], ["Sb", "1d", 0.5, 0.5, 0.5]], "relaxed_in": "r²SCAN", "starting_structure": "a calculated one from the Alexandria database"}, "values": {"sites": {"Sb": {"isomer_shift_mm_per_s": 3.24, "quadrupole_coupling_mm_per_s": -1.75, "Vzz_1e21_V_per_m2": 3.99, "asymmetry": 0, "Vzz_axis": "along c", "contact_hyperfine_field_T": null}}}, "ground_state": {"method": "r²SCAN", "program": "dft", "energy_above_hull_meV_per_atom": 53, "magnetic_order": "antiferromagnetic", "kind_of_order_is_decided_in_this_method": false}, "notes_on_the_results": {"notes": ["At Sb the calculation gives a contact hyperfine field of zero.", "By Löwdin's projections, Sb's valence shell holds 1.58 s and 3.65 p electrons, of which the p orbital along the axis of Vzz holds 1.22 electrons, and the two across it 1.21 each on average. These counts move charge from anions to cations, so they compare only between sites with like neighbours, and to about 0.03 electron. In our tests an imbalance of under 0.2 electron followed the gradient poorly. In a few test crystals an s electron was worth about −19 mm/s of shift, and a p electron +1.", "The remaining notes are on the crystal's structure and ground state.", "The magnetic order is undecided, since the lowest states are too close to rank with confidence."]}, "run_times": {"this_property": ["r²SCAN single point with electric field gradients, 2 runs (32 atoms, spin-polarised): 73 s (128 k-points) and 2.2 min (300 k-points) on 16 vCPUs (Intel Xeon).", "r²SCAN single point (32 atoms, 588 k-points, spin-polarised): 4.3 min on 16 vCPUs (Intel Xeon).", "Together these used 2.1 vCPU-hours."]}}